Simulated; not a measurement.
{"formula": "Zr5Co2Ga", "space_group": "I4/mcm", "property": "orbital make-up of the electronic states", "method": {"name": "r²SCAN, with Löwdin's projections of the states", "program": "our DFT code", "known_error": "In our tests on 61 crystals, our DFT code and VASP agreed within 0.05 eV on a centre and 1 point on a share nine times in ten, but another choice of orbitals often changes a share by 10 to 60% of itself, and typically moves a centre by 0.1 eV, or by 0.3 for an early metal's d and 0.7 for a metal's p."}, "notes": ["Our DFT code projects the states on free atoms' orbitals, made orthogonal by Löwdin's method, and our own script averages over energy, so counts and shares are approximate.", "A shell's centre is the mean energy of the middle 80% of its filled states, over all its element's atoms, and its marks are the means around their 10% and 90% points. Its count includes its share of the bonds, so a formally empty shell has one too.", "Energies are from the Fermi level, and states are counted down to −12 eV, or −17 for Zr 4d, Ga 4s and Ga 4p. A shell may have gaps between its marks, so its centre is a mean and needn't be a level. Weight in a distant band can pull a mark far out, and the centre too.", "Densities of states are of both spins, and are converged to about 5%, except beside narrow peaks and in dips. Those at the Fermi level are averaged over about 0.1 eV, so beside a steep edge they take in its tail.", "The rest of the states lies in shells that aren't named, such as most elements' outer s, or in no orbital, as between the atoms. Most metals' empty p shells aren't projected on, so their neighbours' counts and shares take in part of that weight.", "The remaining notes are on the crystal's structure and ground state.", "r²SCAN puts the magnetic metals Cr, Fe and Co too low in energy beside many of their compounds, so one that has been made can seem unstable, most of all where that element is among its competing phases."], "caution": "The crystal's structure or ground state is in some doubt; see the notes after the results.", "structure": {"cell": {"a": 7.222, "c": 11.565}, "sites": [["Zr", "4c", 0, 0, 0], ["Zr", "16l", 0.1584, 0.6584, 0.1405], ["Co", "8h", 0.3708, 0.8708, 0], ["Ga", "4a", 0, 0, 0.25]], "relaxed_in": "r²SCAN", "starting_structure": "a calculated one from the Alexandria database"}, "values": {"filled_shells": {"Zr 4d": {"electrons_per_atom": 3.1, "centre_eV": -1.87, "lower_mark_eV": -3.8, "upper_mark_eV": -0.4}, "Co 3d": {"electrons_per_atom": 7.8, "centre_eV": -2.06, "lower_mark_eV": -3.1, "upper_mark_eV": -0.9}, "Ga 4s": {"electrons_per_atom": 1.2, "centre_eV": -6.69, "lower_mark_eV": -7.4, "upper_mark_eV": -3.6}, "Ga 4p": {"electrons_per_atom": 2.6, "centre_eV": -2.13, "lower_mark_eV": -4.0, "upper_mark_eV": -0.5}}, "states_at_the_fermi_level_per_eV_per_atom": 0.83, "mean_states_per_eV_per_atom_in_ranges_from_the_fermi_level": {"−1.5 to 0 eV": 1.1, "−0.3 to 0 eV": 0.84, "0 to 0.3 eV": 0.87, "0 to 1.5 eV": 1.11}, "shares_at_the_fermi_level_percent": {"Zr 4d": 64, "Co 3d": 21, "Ga 4p": 4, "the rest": 11}, "states_at_the_fermi_level_per_eV_per_atom_of_its_element": {"Zr 4d": 0.85, "Co 3d": 0.69, "Ga 4s": 0.028, "Ga 4p": 0.29}}, "ground_state": {"method": "r²SCAN", "program": "our DFT code", "energy_above_hull_meV_per_atom": 95, "magnetic_order": "antiferromagnetic"}, "notes_on_the_results": {"notes": ["Within 1.5 eV of the Fermi level the density of states, per eV and atom and averaged over about 0.1 eV, is highest (1.61) at −1.35 eV. Within 1.5 eV of the Fermi level it is lowest (0.77) at −0.10 eV.", "The remaining notes are on the crystal's structure and ground state.", "DFT often gives a metal weak moments that the real one lacks, so this one's may not be real."]}, "run_times": {"this_property": ["Our DFT code, r²SCAN single point with density of states (32 atoms, 75 k-points, 486-point k-mesh for the density of states, spin-polarised): 6.7 min on 16 vCPUs (Intel Xeon)."]}}